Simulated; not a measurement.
{"formula": "Sr2YNpO6", "space_group": "P2_1/c", "property": "relaxed structure and formation energy", "method": {"name": "r²SCAN", "program": "dft", "known_error": "On compounds of Pa to Cm in our tests, with or without rVV10, it missed over 50 measured formation enthalpies by 0.07 to 0.08 eV per atom and 147 volumes by 2.2% on average."}, "notes": ["A learned potential took the relaxation's first steps, and DFT finished it. No distortion of lower symmetry was looked for, except any that an order of spins or orbitals brings, so the crystal may be unstable against one.", "The values with spin–orbit coupling rest on a further run, with no atom moved and the spins started along c. All the others leave it out. With Pa to Cm we haven't tested the coupling's effect on the formation energy against measurement, and it can differ much between functionals and between programs.", "The hull is built from a list of measured and predicted phases of these elements, in the same method. Most of those were relaxed by a learned potential and then loosely by DFT, which in a few left the potential's cell as it was.", "In our tests the cohesive energies of 22 transition metals missed by 0.4 eV per atom on average, and a compound carries its elements' errors in proportion.", "In our tests the cohesive energies of Th to Cm missed by up to 1 eV per atom.", "A label such as O1 counts that element's sites, in the structure's order.", "Our list of phases has no other structure of this formula, so none was compared.", "A partly filled 5f shell has several states in r²SCAN, and a calculation can end in one that is up to 0.1 eV per atom above the lowest, with another gap and another ranking of the magnetic orders.", "The moments on neptunium are the spins alone, without the orbital moment, which opposes the spin and is usually as large or larger. The real moments on neptunium, and their order, may be quite different, or they may vanish.", "Neptunium has no stable isotope, so this crystal is radioactive.", "Its gap is called direct or indirect in the zone of the magnetic cell, which is twice as large as the crystal's primitive cell and folds its bands. r²SCAN puts the filled 5f levels of neptunium too high and the empty ones too low, so the real gap may be much wider than r²SCAN's, as it was by 1.5 to 2 eV in our tests of three dioxides.", "With spin–orbit coupling a gap in r²SCAN is usually too narrow, so it needn't be nearer the real one than the gap without.", "r²SCAN can choose the wrong magnetic order, or give one to a crystal that really has none."], "caution": "Some of these results are doubtful; see the notes after them.", "values": {"formation_energy_eV_per_atom": -3.463, "energy_above_hull_meV_per_atom": 0, "cohesive_energy_eV_per_atom": 6.37, "band_gap_eV": 1.1, "gap_is_direct": true, "least_direct_gap_eV": 1.1, "density_g_per_cm3": 6.51, "volume_Å3_per_atom": 15.24, "magnetic_order": "antiferromagnetic", "kind_of_order_is_decided_in_this_method": false, "net_moment_μB_per_formula_unit": 0.0, "formation_energy_with_spin_orbit_eV_per_atom": -3.48, "band_gap_with_spin_orbit_eV": 0.93, "dimensions_of_bonding": 3, "is_polar": false, "nearest_neighbours_Å": {"Np–O": 2.13, "Y–O": 2.26, "Sr–O": 2.49}, "neighbours": {"Sr": "8 O at 2.49 to 3.03 Å [2 more O at 3.54 to 3.58 Å]", "Y": "6 O at 2.26 Å [YO₆ octahedron]", "Np": "6 O (2 at 2.13, 2 at 2.15 and 2 at 2.16 Å) [NpO₆ octahedron]", "O1": "1 Np at 2.16 Å, 1 Y at 2.26 Å and 2 Sr at 2.49 and 2.62 Å", "O2": "1 Np at 2.13 Å, 1 Y at 2.26 Å and 3 Sr (1 at 2.52, 1 at 2.87 and 1 at 2.99 Å)", "O3": "1 Np at 2.15 Å, 1 Y at 2.26 Å and 3 Sr (1 at 2.53, 1 at 2.81 and 1 at 3.03 Å)"}, "shortest_distances_of_other_pairs_Å": {"Sr–Y": 3.48, "Sr–Np": 3.48}, "lowest_mixture_of_other_formulas": [{"formula": "Sr3NpO6", "space_group": "R-3", "share_of_atoms": 0.5, "formation_energy_eV_per_atom": -3.258, "structure_is_from": "Alexandria"}, {"formula": "Y2O3", "space_group": "Ia-3", "share_of_atoms": 0.25, "formation_energy_eV_per_atom": -3.871, "structure_is_from": "the Materials Project"}, {"formula": "SrNpO3", "space_group": "Pnma", "share_of_atoms": 0.25, "formation_energy_eV_per_atom": -3.433, "structure_is_from": "OQMD"}], "energy_above_that_mixture_meV_per_atom": -7}, "structure": {"cell": {"a": 5.95, "b": 6.056, "c": 10.318, "beta": 124.94}, "sites": [["Sr", "4e", 0.2592, 0.044, 0.7493], ["Y", "2a", 0, 0, 0], ["Np", "2d", 0.5, 0, 0.5], ["O", "4e", 0.1572, 0.0371, 0.2567], ["O", "4e", 0.258, 0.6954, 0.0486], ["O", "4e", 0.3571, 0.2114, 0.0544]], "relaxed_in": "r²SCAN", "before_relaxation": {"source": "a calculated one from the Alexandria database", "space_group": "P2_1/c", "cell": {"a": 5.978, "b": 6.111, "c": 10.41, "beta": 124.99}, "sites": [["Sr", "4e", 0.2604, 0.0435, 0.7493], ["Y", "2a", 0, 0, 0], ["Np", "2d", 0.5, 0, 0.5], ["O", "4e", 0.1592, 0.0371, 0.2576], ["O", "4e", 0.2624, 0.6973, 0.0499], ["O", "4e", 0.3581, 0.2126, 0.0551]]}}, "notes_on_the_results": {"notes": ["The lowest orders that were compared lie within 1 meV per magnetic atom of each other, so in this method the crystal would order only below about 10 K, if at all, unless other pairs of spins couple more strongly.", "Through its 8 O, Sr shares faces with 1 Y and 1 Np, edges with 4 Sr, 2 Y and 2 Np, and corners with 6 Sr, 1 Y and 1 Np. Through its 6 O, Y shares faces with 2 Sr, edges with 4 Sr, and corners with 2 Sr and 6 Np. Through its 6 O, Np shares faces with 2 Sr, edges with 4 Sr, and corners with 2 Sr and 6 Y.", "The formation energy is relative to fcc Sr (ferromagnetic in r²SCAN, unlike the real metal; the moments lower that metal by about 8 meV per Sr atom), hcp Y (ferromagnetic in r²SCAN, unlike the real metal; the moments lower that metal by about 40 meV per Y atom), α-Np and O₂ molecules.", "The relaxed crystal is itself among the listed phases, one from Alexandria.", "The magnetic order is undecided, since the lowest states are too close to rank with confidence.", "The gap depends on the order: in r²SCAN and on the same k-points, another state, with a net moment of 2.0 μB per formula unit, has a gap that is 0.10 eV narrower.", "Its band edges weren't searched for again with spin–orbit coupling, so its gap with that may be too wide."]}, "run_times": {"relaxation_and_ground_state": ["The learned potential PET-OMat, first guess at the structure, which DFT may not use (20 atoms): 10 s on 4 vCPUs (AMD EPYC).", "r²SCAN single point, 5 runs (20 atoms): from 19 s (36 k-points, light settings) to 98 s (36 k-points, spin-polarised) on 4 vCPUs (Intel Xeon), summing to 4.7 min.", "r²SCAN single point, 18 runs (spin-polarised): from 13 s (20 atoms, 36 k-points, light settings) to 1.9 min (40 atoms, 72 k-points) on 16 vCPUs, summing to 20 min.", "r²SCAN relaxation (20 atoms, 36 k-points, spin-polarised, 8 steps): 58 s on 16 vCPUs (AMD EPYC).", "r²SCAN single point with band energies, 3 runs (40 atoms, spin-polarised): from 60 s (12 k-points, bands at 11 k-points) to 2.1 min (72 k-points, bands at 56 k-points) on 16 vCPUs (Intel Xeon), summing to 5.1 min.", "r²SCAN+SOC single point with band energies (40 atoms, 12 k-points, bands at 11 k-points): 9.5 min on 16 vCPUs (Intel Xeon).", "Together these used 9.7 vCPU-hours."]}}